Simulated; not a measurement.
{"material": "amorphous SiO₂/largely crystalline HfO₂ with an oxide layer of 50% Ra and 50% Yb", "family": "dipole layers between amorphous silica and largely crystalline hafnia", "design": {"dopant": "Yb", "codopant": "Ra", "share": 50}, "added_cations_1e14_per_cm2": {"Ra": 3.63, "Yb": 3.63}, "method": "Learned potentials made this structure. NEP89 quenched the two films, and PET-MAD relaxed them, and then, with every mass set to 25 u, melted the middle of the stack at 5000 K, held it at 3200 K for 4.5 ps, cooled it to 1400 K in 9 ps and then to 100 K, and relaxed it. r²SCAN in VASP at 420 eV (PAW, Γ point, dipole correction) then relaxed it for up to 12 steps, towards 0.12 eV/Å. Atoms tagged 0 stayed where the potentials put them, and those tagged 2 moved as one body. A threshold shift is the vacuum step of a blank, which is the same stack with a layer of HfO₂, less this stack's. The learned potential is poor for open 4f shells, so it melted Lu in place of Yb, and only the DFT relaxation tells the two apart. There Yb is trivalent, with its 4f electrons held in the core, so their levels are left out of the gap. Our DFT code has no PAW file of Eu, Gd or Yb with 4f in the core, so VASP calculated these cells. The undoped ones are our DFT code's.", "check_against_measurements": "This method missed its check: for six elements, differences between mean shifts were 0.32 V off, where 0.25 was allowed and predicting no change gives 0.44. That supports a large change's direction, and not its size. The other quantities are unchecked. No measured shift was compared for Ra. No measured shift was compared for Yb.", "limits": "There is no silicon channel, gate metal or fixed charge, and the layer was put at the interface by hand. The potentials have no explicit long-range electrostatics. PET-MAD's energies favour large dipoles more than r²SCAN's do, so it probably exaggerates differences between layers. The slab's free faces can set its gap. The melt's height is fixed by an assumed volume for each oxide, which the added thickness mostly repeats.", "note": "This is one small glass. Its step scatters from glass to glass by 0.6 to 1.2 V, depending on the layer, so only the mean of many is a prediction. A state's shares are of its weight inside VASP's PAW spheres, and another division would give other shares.", "zero_of_the_shifts": "The blank only adds HfO₂ to HfO₂, which should shift nothing, yet its vacuum step lies 0.26 ± 0.05 V from that of the stack with no layer, for an unknown cause. So the zero of these shifts is unsure by about that much, and those from the blank were mostly more negative than the measured ones.", "threshold_shift_of_all_cells_V": {"mean": -0.791, "standard_error": 0.085, "cells": 128, "mean_from_the_stack_with_no_layer": -0.526}, "r2SCAN": {"vacuum_step_hafnia_less_silica_eV": -0.718, "slab_gap_eV": 4.136, "highest_filled_state_shares": {"Si": 0.0, "O": 0.88, "Hf": 0.01, "Ra": 0.0, "Yb": 0.11}, "lowest_empty_state_shares": {"Si": 0.0, "O": 0.2, "Hf": 0.78, "Ra": 0.01, "Yb": 0.01}, "threshold_shift_V": -0.701, "largest_force_left_eV_per_angstrom": 0.148, "dopants": {"Ra": {"effective_coordination_number": 7.43, "oxygen_bond_angstrom": 2.888, "share_of_its_oxygens_on_Si": 0.5, "share_of_its_oxygens_on_Hf": 0.7}, "Yb": {"effective_coordination_number": 4.26, "oxygen_bond_angstrom": 2.149, "share_of_its_oxygens_on_Si": 0.83, "share_of_its_oxygens_on_Hf": 0.17}}, "Si_O_Si_bridges": 39, "oxygens_on_one_Si": 18, "O_O_bonds": 0}, "structure_from_the_learned_potentials": {"cell_angstrom": [10.5, 10.5, 29.0], "elements": "Si O O Si Si Si Si O O Si Si O Si O O O O O O Si O O Si O O O O Si O Si O Si O O O O O O Si O O O Si O Si O Si Si O Si O Si Si O O Si O O O O O O O Si O Si O O O O O O O O O Hf Hf Hf O O O Hf O Hf O Hf O Hf Hf Hf O O O Hf O O Hf Hf O O Hf Hf O O O Hf O O Hf O O Hf O O O O O Hf Hf O O Hf O O Hf O O Hf Hf O O O O O O O O O O O Hf O O O Ra Yb Yb O Ra Ra O O O Yb O O O O O Yb O Ra", "tags": "000110000011010101110110011001011111011101001111100011011110010010101010121212222212222122112112112121211122111211212122112212222111211211211122111111111111111111", "positions_angstrom": [[0.76, 0.581, 5.722], [4.452, 4.374, 7.888], [8.65, 3.185, 6.611], [4.199, 2.424, 10.88], [9.972, 8.421, 12.558], [4.683, 7.5, 6.421], [5.706, 1.906, 5.814], [0.191, 9.733, 6.428], [2.17, 0.05, 5.069], [8.631, 1.666, 6.022], [6.147, 7.004, 10.328], [4.508, 7.016, 10.106], [9.533, 9.768, 7.571], [2.123, 4.423, 12.608], [4.379, 6.017, 5.808], [9.438, 5.242, 11.352], [1.183, 1.844, 6.647], [7.65, 0.225, 10.467], [8.295, 2.927, 10.845], [5.729, 5.636, 15.27], [5.341, 3.475, 5.55], [5.603, 9.974, 8.989], [9.559, 3.973, 10.435], [3.704, 10.429, 7.324], [3.813, 7.754, 7.777], [10.285, 8.151, 10.967], [8.825, 7.516, 13.187], [9.352, 4.511, 7.215], [2.787, 3.875, 5.911], [1.576, 2.969, 12.208], [4.206, 8.718, 5.431], [1.245, 1.367, 14.932], [10.341, 9.87, 9.008], [1.366, 4.072, 17.812], [3.652, 7.689, 12.608], [5.659, 2.577, 11.537], [7.197, 1.58, 5.272], [6.645, 8.416, 10.907], [3.209, 4.379, 8.941], [2.921, 2.043, 11.825], [8.646, 0.603, 7.264], [3.83, 3.987, 10.4], [1.56, 3.396, 6.858], [2.054, 3.38, 8.404], [3.203, 7.295, 9.16], [0.345, 2.962, 11.026], [0.786, 9.166, 10.17], [0.956, 8.631, 14.919], [2.125, 8.377, 9.654], [7.62, 7.162, 7.57], [9.89, 1.242, 5.029], [4.726, 0.668, 8.354], [6.256, 9.966, 10.487], [1.254, 10.306, 11.193], [8.622, 8.436, 7.567], [7.189, 2.659, 12.127], [7.03, 6.699, 9.015], [4.075, 1.556, 9.528], [4.878, 5.098, 14.031], [9.582, 4.357, 8.811], [0.354, 4.46, 6.579], [9.461, 9.912, 12.859], [4.675, 0.869, 5.095], [4.265, 4.461, 6.264], [7.785, 1.362, 12.864], [3.661, 10.243, 5.699], [2.506, 5.831, 9.111], [8.454, 5.859, 6.986], [0.87, 2.115, 13.464], [5.608, 1.663, 7.431], [7.001, 6.597, 14.842], [6.298, 7.531, 6.683], [0.192, 1.886, 16.045], [6.435, 1.764, 23.969], [7.547, 8.66, 19.889], [4.997, 1.763, 22.443], [5.811, 1.294, 18.864], [10.252, 5.258, 22.439], [6.109, 0.012, 22.156], [8.88, 5.257, 23.907], [3.583, 7.018, 21.964], [10.247, 1.762, 22.44], [2.171, 7.151, 18.226], [4.994, 8.764, 22.449], [3.581, 0.016, 21.961], [7.582, 0.011, 23.541], [8.841, 3.502, 21.956], [5.838, 5.585, 18.164], [7.585, 7.01, 23.541], [7.585, 3.507, 23.539], [7.444, 0.059, 18.157], [2.697, 1.87, 15.416], [3.624, 8.768, 23.921], [1.065, 5.651, 18.909], [9.2, 3.246, 18.087], [8.835, 7.012, 21.957], [4.048, 0.427, 16.004], [8.839, 10.478, 19.727], [1.183, 8.763, 23.968], [9.957, 5.283, 20.281], [2.332, 7.012, 23.546], [8.525, 3.523, 19.91], [6.118, 3.511, 22.148], [10.008, 1.894, 20.254], [5.29, 9.102, 16.462], [3.227, 3.346, 19.855], [0.868, 3.51, 22.148], [6.44, 5.259, 23.969], [0.383, 2.09, 18.16], [1.284, 10.24, 14.752], [2.867, 9.817, 17.146], [2.334, 3.51, 23.542], [5.066, 10.315, 11.532], [5.377, 1.578, 16.934], [0.861, 7.012, 22.155], [4.235, 10.321, 14.167], [0.859, 0.013, 22.155], [8.711, 7.021, 19.711], [2.33, 0.014, 23.545], [8.876, 8.762, 23.912], [5.02, 10.028, 19.204], [6.311, 8.836, 18.231], [3.625, 1.763, 23.918], [3.59, 3.509, 21.96], [8.865, 6.755, 16.173], [6.11, 7.013, 22.158], [1.188, 5.26, 23.968], [10.246, 8.763, 22.441], [5.001, 5.26, 22.444], [7.352, 5.26, 19.574], [2.142, 1.855, 19.102], [2.314, 5.039, 20.262], [8.831, 0.013, 21.954], [4.71, 4.106, 18.781], [4.62, 6.273, 16.308], [6.436, 8.762, 23.971], [6.45, 4.656, 16.408], [7.429, 1.861, 19.941], [1.183, 1.766, 23.97], [4.667, 1.939, 20.367], [3.529, 7.902, 17.0], [2.185, 7.734, 15.473], [3.629, 5.261, 23.913], [8.875, 1.757, 23.914], [8.097, 2.692, 15.636], [9.394, 0.852, 11.407], [4.026, 5.747, 12.23], [7.399, 7.122, 17.658], [2.191, 9.689, 19.696], [1.724, 4.921, 15.245], [9.503, 5.175, 15.294], [10.029, 8.696, 20.272], [10.252, 0.205, 18.352], [7.984, 5.697, 12.778], [4.916, 7.32, 18.645], [7.316, 3.784, 13.258], [6.242, 5.923, 11.513], [0.885, 8.148, 13.35], [10.055, 8.277, 15.659], [3.203, 9.68, 12.434], [9.832, 6.597, 18.024], [6.702, 9.316, 13.765]]}, "structure_after_r2SCAN": {"cell_angstrom": [10.5, 10.5, 29.0], "elements": "Si O O Si Si Si Si O O Si Si O Si O O O O O O Si O O Si O O O O Si O Si O Si O O O O O O Si O O O Si O Si O Si Si O Si O Si Si O O Si O O O O O O O Si O Si O O O O O O O O O Hf Hf Hf O O O Hf O Hf O Hf O Hf Hf Hf O O O Hf O O Hf Hf O O Hf Hf O O O Hf O O Hf O O Hf O O O O O Hf Hf O O Hf O O Hf O O Hf Hf O O O O O O O O O O O Hf O O O Ra Yb Yb O Ra Ra O O O Yb O O O O O Yb O Ra", "tags": "000110000011010101110110011001011111011101001111100011011110010010101010121212222212222122112112112121211122111211212122112212222111211211211122111111111111111111", "positions_angstrom": [[0.76, 0.581, 5.722], [4.452, 4.374, 7.888], [8.65, 3.185, 6.611], [4.162, 2.457, 10.865], [9.883, 8.583, 12.425], [4.683, 7.5, 6.421], [5.706, 1.906, 5.814], [0.191, 9.733, 6.428], [2.17, 0.05, 5.069], [8.631, 1.666, 6.022], [6.216, 7.031, 10.376], [4.562, 7.017, 10.107], [9.533, 9.768, 7.571], [2.123, 4.534, 12.527], [4.379, 6.017, 5.808], [9.45, 5.338, 11.416], [1.183, 1.844, 6.647], [7.626, 0.35, 10.388], [8.228, 3.1, 10.854], [5.548, 6.012, 15.278], [5.341, 3.475, 5.55], [5.61, 9.966, 8.945], [9.529, 4.1, 10.451], [3.704, 10.429, 7.324], [3.813, 7.754, 7.777], [10.341, 8.225, 10.895], [8.638, 7.745, 12.925], [9.352, 4.511, 7.215], [2.787, 3.875, 5.911], [1.534, 3.092, 12.144], [4.206, 8.718, 5.431], [1.013, 1.694, 14.891], [10.384, 9.911, 8.96], [1.283, 4.618, 17.822], [3.634, 7.76, 12.591], [5.605, 2.629, 11.541], [7.197, 1.58, 5.272], [6.686, 8.487, 10.855], [3.201, 4.404, 8.935], [2.85, 2.123, 11.779], [8.646, 0.603, 7.264], [3.83, 4.02, 10.378], [1.56, 3.396, 6.858], [2.054, 3.38, 8.404], [3.247, 7.318, 9.184], [0.322, 3.081, 10.949], [0.842, 9.248, 10.128], [0.651, 8.948, 14.895], [2.197, 8.431, 9.671], [7.62, 7.162, 7.57], [9.89, 1.242, 5.029], [4.726, 0.668, 8.354], [6.274, 10.014, 10.437], [1.317, 10.401, 11.123], [8.622, 8.436, 7.567], [7.119, 2.821, 12.135], [7.053, 6.7, 9.026], [4.071, 1.564, 9.522], [4.684, 5.28, 14.149], [9.582, 4.357, 8.811], [0.354, 4.46, 6.579], [9.422, 10.09, 12.693], [4.675, 0.869, 5.095], [4.265, 4.461, 6.264], [7.766, 1.534, 12.84], [3.661, 10.243, 5.699], [2.516, 5.866, 9.104], [8.454, 5.859, 6.986], [0.717, 2.31, 13.36], [5.608, 1.663, 7.431], [6.791, 6.96, 14.764], [6.298, 7.531, 6.683], [0.017, 2.406, 15.959], [6.119, 2.418, 23.804], [7.294, 9.268, 19.774], [4.681, 2.416, 22.278], [5.49, 1.862, 18.757], [9.936, 5.912, 22.274], [5.793, 0.665, 21.991], [8.564, 5.91, 23.742], [3.267, 7.672, 21.799], [9.931, 2.416, 22.275], [1.962, 7.724, 18.242], [4.678, 9.418, 22.284], [3.265, 0.67, 21.796], [7.266, 0.665, 23.376], [8.525, 4.156, 21.791], [5.6, 6.168, 18.121], [7.269, 7.664, 23.376], [7.27, 4.161, 23.374], [7.164, 0.647, 18.024], [2.49, 2.195, 15.306], [3.308, 9.422, 23.756], [0.826, 6.237, 18.814], [9.036, 3.916, 17.952], [8.519, 7.666, 21.791], [3.879, 0.806, 15.857], [8.562, 11.077, 19.575], [0.867, 9.417, 23.803], [9.688, 5.922, 20.16], [2.016, 7.666, 23.38], [8.279, 4.146, 19.749], [5.802, 4.164, 21.983], [9.701, 2.53, 20.115], [5.097, 9.579, 16.361], [2.879, 3.972, 19.694], [0.552, 4.164, 21.983], [6.125, 5.912, 23.804], [0.147, 2.682, 18.056], [0.9, 10.569, 14.84], [2.69, 10.263, 17.023], [2.018, 4.164, 23.377], [5.074, 10.365, 11.472], [5.086, 2.094, 16.821], [0.545, 7.666, 21.99], [4.016, 10.598, 14.053], [0.543, 0.667, 21.99], [8.446, 7.63, 19.569], [2.014, 0.667, 23.38], [8.56, 9.416, 23.746], [4.776, 10.587, 19.148], [6.052, 9.409, 18.149], [3.309, 2.417, 23.752], [3.274, 4.163, 21.795], [8.594, 7.076, 16.118], [5.794, 7.667, 21.992], [0.872, 5.914, 23.803], [9.93, 9.417, 22.276], [4.685, 5.914, 22.279], [7.096, 5.872, 19.51], [1.846, 2.394, 19.039], [1.98, 5.642, 20.23], [8.516, 0.667, 21.789], [4.378, 4.779, 18.687], [4.439, 6.744, 16.26], [6.12, 9.415, 23.806], [6.336, 5.152, 16.467], [7.121, 2.549, 19.706], [0.867, 2.42, 23.805], [4.356, 2.589, 20.206], [3.291, 8.363, 16.935], [1.851, 8.075, 15.546], [3.313, 5.915, 23.748], [8.559, 2.411, 23.749], [7.746, 2.895, 15.706], [9.324, 1.054, 11.343], [4.07, 5.826, 12.217], [7.18, 7.708, 17.603], [1.899, 10.239, 19.583], [1.753, 5.188, 15.144], [9.217, 5.599, 15.035], [9.743, 9.322, 20.123], [9.957, 0.821, 18.225], [8.13, 5.774, 13.023], [4.681, 7.896, 18.563], [7.129, 3.937, 13.271], [6.296, 6.007, 11.606], [0.731, 8.388, 13.352], [9.68, 8.605, 15.518], [3.184, 9.758, 12.344], [9.589, 7.08, 17.906], [6.684, 9.559, 13.694]]}, "run_times": ["melt and quench of 2 cells with the learned potential PET-MAD, 64 runs (162 atoms): 2,057 to 6,083 s each on 4 vCPUs (AMD EPYC, Intel Xeon).", "r²SCAN relaxation in VASP, 128 runs (162 atoms): 1,213 to 7,098 s each on 16 vCPUs (AMD EPYC, Intel Xeon).", "HSE06 single point in VASP, 4 runs (162 atoms): 1,849 to 2,240 s each on 16 vCPUs (AMD EPYC, Intel Xeon)."]}